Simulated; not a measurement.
{"formula": "ZrO2", "space_group": "P2_1/c", "property": "a dopant's or impurity's charge states, levels and formation energy", "of": {"defect": "K on Zr's site"}, "series": ["Guests on Zr's site in ZrO2 (P2_1/c)", "K on Zr's site in different crystals"], "results": {"r²SCAN": {"method": {"name": "r²SCAN supercell at one k-point, searched from several starting structures in PBEsol, corrected for its size, and set against HSE06's band edges, with the energies of the states that are stable or nearly so from a larger supercell of 144 atoms", "program": "VASP 6.6.1 for the supercells and the alignment of the band edges, and our DFT code for the host's permittivities, gap in HSE06 and competing phases, with our own scripts for the search, the relaxations and the size correction", "known_error": "As it's run here, against 16 measured levels of s and p elements on a site (12 in Si or Ge), this method was 0.09 eV off on average, or 7% of the gap (34% at worst), where guessing mid-gap is 31% off. That passed our mark. It gave no value for 2 more. The tests of the method as it's run here weren't blind: the calculation, and our rules for which values count, were refined after results on those cases had been seen, though nothing was fitted to them. Localised holes have come out as much as 0.8 eV too deep, which for Zn in Ga₂O₃ was 108% of the measured depth. Formation energies were checked only for 8 interstitial 3d metals in Si, and were 0.43 eV (16%) from measured ones on average, and mostly too low.", "formation_energies": "They are VASP's, all lowered by 0.03 eV, which is our DFT code's difference from it on single points at a charge of −3, each with its own elements. That is because VASP's PAW files here are lighter."}, "values": {"host_band_gap_in_HSE06_eV": 5.21, "stable_charges": [1, 0, -1, -2, -3], "transition_levels": [{"charges": "+1/0", "above_valence_band_eV": 1.25, "below_conduction_band_eV": 3.96}, {"charges": "0/-1", "above_valence_band_eV": 1.25, "below_conduction_band_eV": 3.96}, {"charges": "-1/-2", "above_valence_band_eV": null, "below_conduction_band_eV": null}, {"charges": "-2/-3", "rests_on": "the carrier's orbital in the distorted cell without it, which avoids self-interaction", "above_valence_band_eV": 1.71, "below_conduction_band_eV": 3.49, "kind": "hole localised at the defect"}], "formation_energy_with_fermi_level_at_valence_band_top_eV": {"+1": 4.58, "0": 5.82, "-1": 7.07, "-2": 8.5, "-3": 10.22}, "formation_energy_with_fermi_level_in_mid_gap_eV": 2.41, "growth_for_these_energies": {"favours_the_defect": "most", "chemical_potentials_from_elements_at_0_K_eV": {"K": -2.17, "Zr": -9.04}, "in_equilibrium_with": ["O₂ gas at 1000 K and 1 bar", "solid K₄Zr₅O₁₂ from the Materials Project"]}, "unpaired_electrons": {"+1": 0, "0": 1, "-1": 0, "-2": 1, "-3": 0}, "capture_of_a_carrier": {"charge_before": -2, "captures": "electron", "zero_phonon_line_eV": 3.49, "relaxation_energy_eV": 1.3, "mean_phonon_energy_meV": 64, "huang_rhys_factor": 20.3, "classical_barrier_to_nonradiative_capture_eV": 0.93, "emission_peak_if_radiative_eV": 2.2, "emission_width_at_300_K_eV": 0.74}, "further_charges_may_be_stable": true}, "bader_charges": {"method": "Bader's partition of r²SCAN's density in our DFT code, on VASP's structures and spins, in units of e. They are usually much smaller than formal charges.", "by_the_cell's_charge": {"+1": {"guest": 0.82, "atom_that_it_replaces": 2.69, "nearest_neighbours": [{"element": "O", "count": 7, "mean_charge": -1.05, "in_the_perfect_crystal": -1.34}]}, "0": {"guest": 0.8, "atom_that_it_replaces": 2.69, "nearest_neighbours": [{"element": "O", "count": 7, "mean_charge": -1.07, "in_the_perfect_crystal": -1.35}]}, "−1": {"guest": 0.8, "atom_that_it_replaces": 2.69, "nearest_neighbours": [{"element": "O", "count": 7, "mean_charge": -1.15, "in_the_perfect_crystal": -1.35}]}, "−3": {"guest": 0.79, "atom_that_it_replaces": 2.69, "nearest_neighbours": [{"element": "O", "count": 7, "mean_charge": -1.31, "in_the_perfect_crystal": -1.35}]}}}, "second_code": {"method": "Our DFT code repeated the stable states in r²SCAN as single points on VASP's structures and spins, with its own PAW files and its own energies of the elements. It then searched each for a lower electronic state, with the spin free and the atoms held. The structures, the band edges, any change in a larger supercell and any hydrogen-like estimate are taken from the first calculation, so those aren't checked. For a localised carrier only the closed shell at its structure was repeated, since its energy is taken from that.", "levels_above_valence_band": {"(+1/0)": {"VASP_eV": 1.25, "dft_eV": 1.24, "difference_as_percent_of_the_gap": -0.1}, "(0/−1)": {"VASP_eV": 1.25, "dft_eV": 1.28, "difference_as_percent_of_the_gap": 0.6}, "(−2/−3)": {"VASP_eV": 1.71, "dft_eV": 1.7, "difference_as_percent_of_the_gap": -0.2}}, "formation_energy_from_the_elements_in_mid_gap": {"VASP_eV": 9.31, "dft_eV": 9.28, "difference_as_percent": -0.3}, "search_by_charge": {"+1": "It found no state more than 0.05 eV lower.", "0": "It found no state more than 0.05 eV lower.", "−1": "It found no state more than 0.05 eV lower.", "−3": "It found no state more than 0.05 eV lower."}}, "g0w0": {"method": "Our DFT code ran G₀W₀ from r²SCAN, without spin–orbit coupling, on the host's own cell, with a k-mesh of 3×3×3, and on the defect's closed shells, with the supercell's 72 sites and one k-point. A closed shell's quasiparticle gives the level with the atoms held, and our own code corrects that for the cell's size, taking its charge as a point. VASP's energy of the relaxation that follows is added where an electron leaves, and subtracted where one arrives. A level that takes several electrons at once is the mean of its steps. These levels weren't converged in the cell's size or checked against measurements, and a d or f level can depend strongly on the functional from which G₀W₀ starts.", "host's_gap_eV": 5.5, "levels": {"(+1/0)": {"r²SCAN's_level_as_percent_of_HSE06's_gap": 24, "G₀W₀'s_level_above_its_valence_band_eV": 1.61, "as_percent_of_its_gap": 29, "steps": [{"from_charge": 1, "to_charge": 0, "G₀W₀'s_level_with_the_atoms_held_eV": 5.29, "r²SCAN's_relaxation_energy_eV": 3.55, "change_in_a_larger_supercell_eV": -0.13}]}, "(0/−1)": {"r²SCAN's_level_as_percent_of_HSE06's_gap": 24, "G₀W₀'s_level_above_its_valence_band_eV": 0.93, "as_percent_of_its_gap": 17, "steps": [{"from_charge": -1, "to_charge": 0, "G₀W₀'s_level_with_the_atoms_held_eV": 0.26, "r²SCAN's_relaxation_energy_eV": 0.68, "change_in_a_larger_supercell_eV": -0.01}]}}}}, "HSE06": {"method": {"name": "HSE06 supercell at one k-point, with the atoms relaxed from where r²SCAN left them after a search in PBEsol, and corrected for its size, with r²SCAN's changes of energy in a larger supercell of 144 atoms", "program": "Our DFT code, after the semilocal runs in VASP 6.6.1, with our own scripts for the search, the relaxations and the size correction", "known_error": "As it's run here, against 18 measured levels of s and p elements on a site (13 in Si or Ge), this method was 0.08 eV off on average, or 9% of the gap (36% at worst), and mostly too high, where guessing mid-gap is 32% off. That passed our mark. The tests of the method as it's run here weren't blind: the calculation, and our rules for which values count, were refined after results on those cases had been seen, though nothing was fitted to them. It usually binds a localised hole less deeply than the study in r²SCAN does."}, "values": {"host_band_gap_eV": 5.29, "stable_charges": [1, 0, -1, -3], "transition_levels": [{"charges": "+1/0", "above_valence_band_eV": 1.34, "below_conduction_band_eV": 3.94}, {"charges": "0/-1", "above_valence_band_eV": 1.36, "below_conduction_band_eV": 3.93}, {"charges": "-1/-3", "above_valence_band_eV": 1.69, "below_conduction_band_eV": 3.59}], "further_charges_may_be_stable": true}}, "DD-RSH-CAM": {"method": {"name": "DD-RSH-CAM supercell at one k-point, with the atoms relaxed from where r²SCAN left them after a search in PBEsol, and corrected for its size, with r²SCAN's changes of energy in a larger supercell of 144 atoms", "program": "Our DFT code, after the semilocal runs in VASP 6.6.1, with our own scripts for the search, the relaxations and the size correction", "known_error": "As it's run here, against 16 measured levels of s and p elements on a site (13 in Si or Ge), this method was 0.10 eV off on average, or 10% of the gap (42% at worst), and mostly too high, where guessing mid-gap is 31% off. That passed our mark. It gave no value for 2 more. The tests of the method as it's run here weren't blind: the calculation, and our rules for which values count, were refined after results on those cases had been seen, though nothing was fitted to them. Localised holes have come out over 1 eV too deep, which for Li in MgO is over 150% of the measured depth."}, "values": {"host_band_gap_eV": 6.33, "stable_charges": [1, 0, -1, -3], "further_charges_may_be_stable": true, "transition_levels": [{"charges": "+1/0", "above_valence_band_eV": 1.89, "below_conduction_band_eV": 4.43}, {"charges": "0/-1", "above_valence_band_eV": 2.15, "below_conduction_band_eV": 4.18}, {"charges": "-1/-3", "above_valence_band_eV": 2.38, "below_conduction_band_eV": 3.94}]}}}, "agreement": "The functionals r²SCAN, HSE06 and DD-RSH-CAM agree that this defect can turn positive (a donor level) or negative (an acceptor level), but not on its charges: in r²SCAN it is stable at a charge of +1, 0, −1, −2 and −3; in HSE06 and DD-RSH-CAM at +1, 0, −1 and −3. A level counts here however deep it is, and needn't dope the crystal. Further charges may be stable in each. Of the levels that can be compared, (0/−1) differs most: r²SCAN, HSE06 and DD-RSH-CAM put it 24%, 26% and 34% of the way up their gaps, and differ by 10% of the gap. Levels that aren't settled in r²SCAN are left out of this comparison, and may differ more. These results aren't independent: the hybrids start from r²SCAN's structures and spins, or from each other's, and try no other charge, and r²SCAN takes HSE06's band edges.", "formation_energy_from_the_elements_in_mid_gap": {"about": "The guest comes from its element at 0 K, and any atom that it replaces returns to its own, so no compound limits their chemical potentials. The Fermi level is in the middle of HSE06's gap, and each method has its own lowest charge there. The elements have r²SCAN's structures and magnetic orders in each method, but for weak moments and moves worth under 0.05 eV, and any change that r²SCAN found in a larger supercell is added in each. Unless it's noted otherwise, the r²SCAN and rev-vdW-DF2 values are VASP's, shifted by our DFT code's difference from it on single points in r²SCAN. The HSE06 value comes from the same code and supercells as its levels, with no dispersion forces. The rev-vdW-DF2 value comes from single points in VASP on r²SCAN's structures and spins, at each charge within 0.5 eV of the lowest in r²SCAN. HSE06's and rev-vdW-DF2's formation energies haven't been checked against measurements. HSE06's value rests on elemental Zr, and a hybrid is poorly suited to a metal with partly filled d bands.", "r²SCAN": {"program": "VASP, shifted towards our DFT code", "charge": -3, "energy_eV": 9.28}, "HSE06": {"program": "our DFT code", "charge": -3, "energy_eV": 9.45, "by_charge_with_fermi_level_at_valence_band_top_eV": {"+1": 11.29, "0": 12.63, "−1": 13.99, "−3": 17.38}}, "rev-vdW-DF2": {"program": "VASP, shifted towards our DFT code", "charge": -3, "energy_eV": 8.5}, "agreement": {"on_the_sign": "they agree", "spread_eV": 0.95, "spread_as_percent_of_the_mean_size": 10}}, "explaining_quantities": {"about": "These are for the first supercell, and the charges that came out stable, except those whose energy is only an estimate. Each functional relaxes from the last one's structure, and stops once it's predicted to gain under 8 meV more (16 in r²SCAN, after its first step), so distances may be a few hundredths of an Å off its own minimum, or still the last one's. One k-point can split bonds that should be equal, by as much as 6% for a soft centre in a narrow gap, and so a splitting of that size doesn't show a real distortion. A guest's move off its site may be false too. Orbitals are Kohn–Sham ones at the supercell's one k-point, which misses the band edges, and count from that functional's own valence-band top with no correction for the cell's charge, so they aren't transition levels. The nearest atoms needn't all be bonded.", "host_band_edges_on_r²SCAN's_structure_with_the_mean_potentials_aligned": {"r²SCAN": {"valence_band_top_eV": 0.0, "conduction_band_bottom_eV": 4.15}, "HSE06": {"valence_band_top_eV": -0.7, "conduction_band_bottom_eV": 4.51}}, "host_static_permittivity_in_r²SCAN_principal_values": [16.5, 21.0, 22.8], "r²SCAN": {"moments_and_shares": "within VASP's atomic spheres", "nearest_atoms_of_the_replaced_atom_Å": {"O": [2.06, 2.07, 2.15, 2.16, 2.17, 2.26, 2.26]}, "by_charge": {"+1": {"nearest_atoms_Å": {"O": [2.33, 2.4, 2.48, 2.55, 2.57, 2.81, 2.83]}, "guest_off_its_site_Å": 0.71, "largest_move_of_a_host_atom_Å": 1.56, "the_cell's_moment_μB": 0, "highest_filled_orbital": {"eV": 0.1, "percent_on_the_guest": 2}, "lowest_empty_orbital": {"eV": 3.96, "percent_on_the_guest": 0}}, "0": {"nearest_atoms_Å": {"O": [2.31, 2.32, 2.43, 2.45, 2.46, 2.5, 2.54]}, "guest_off_its_site_Å": 0.2, "largest_move_of_a_host_atom_Å": 1.44, "the_cell's_moment_μB": 1, "moment_on_the_guest_μB": 0.01, "highest_filled_orbital": {"eV": -0.04, "percent_on_the_guest": 1}, "lowest_empty_orbital": {"eV": 0.76, "percent_on_the_guest": 2}}, "-1": {"no_atom_moved_in_this_functional": true, "nearest_atoms_Å": {"O": [2.32, 2.33, 2.44, 2.46, 2.47, 2.5, 2.58]}, "guest_off_its_site_Å": 0.19, "largest_move_of_a_host_atom_Å": 1.56, "the_cell's_moment_μB": 0, "highest_filled_orbital": {"eV": 0.22, "percent_on_the_guest": 2}, "lowest_empty_orbital": {"eV": 3.99, "percent_on_the_guest": 0}}, "-2": {"nearest_atoms_Å": {"O": [2.33, 2.35, 2.35, 2.45, 2.48, 2.56, 2.56]}, "guest_off_its_site_Å": 0.19, "largest_move_of_a_host_atom_Å": 0.55, "percent_of_the_trapped_carrier_on_the_guest": 5}, "-3": {"no_atom_moved_in_this_functional": true, "nearest_atoms_Å": {"O": [2.31, 2.34, 2.36, 2.45, 2.5, 2.51, 2.52]}, "guest_off_its_site_Å": 0.11, "largest_move_of_a_host_atom_Å": 0.35, "the_cell's_moment_μB": 0, "highest_filled_orbital": {"eV": 0.08, "percent_on_the_guest": 4}, "lowest_empty_orbital": {"eV": 4.36, "percent_on_the_guest": 0}}}}, "HSE06": {"moments_and_shares": "Hirshfeld's and Voronoi's, in our DFT code", "nearest_atoms_of_the_replaced_atom_Å": {"O": [2.06, 2.06, 2.15, 2.15, 2.17, 2.26, 2.27]}, "by_charge": {"+1": {"nearest_atoms_Å": {"O": [2.34, 2.41, 2.47, 2.56, 2.56, 2.82, 2.85]}, "guest_off_its_site_Å": 0.72, "largest_move_of_a_host_atom_Å": 1.56, "the_cell's_moment_μB": 0, "highest_filled_orbital": {"eV": 0.14, "percent_on_the_guest": 1}, "lowest_empty_orbital": {"eV": 5.38, "percent_on_the_guest": 2}}, "0": {"nearest_atoms_Å": {"O": [2.31, 2.32, 2.45, 2.47, 2.47, 2.53, 2.57]}, "guest_off_its_site_Å": 0.23, "largest_move_of_a_host_atom_Å": 1.49, "the_cell's_moment_μB": 1, "moment_on_the_guest_μB": 0.01, "highest_filled_orbital": {"eV": -0.06, "percent_on_the_guest": 0}, "lowest_empty_orbital": {"eV": 2.39, "percent_on_the_guest": 2}}, "-1": {"nearest_atoms_Å": {"O": [2.33, 2.35, 2.44, 2.46, 2.46, 2.51, 2.58]}, "guest_off_its_site_Å": 0.2, "largest_move_of_a_host_atom_Å": 1.57, "the_cell's_moment_μB": 0, "highest_filled_orbital": {"eV": 0.27, "percent_on_the_guest": 2}, "lowest_empty_orbital": {"eV": 5.41, "percent_on_the_guest": 1}}, "-3": {"nearest_atoms_Å": {"O": [2.33, 2.35, 2.37, 2.47, 2.5, 2.51, 2.52]}, "guest_off_its_site_Å": 0.12, "largest_move_of_a_host_atom_Å": 0.35, "the_cell's_moment_μB": 0, "highest_filled_orbital": {"eV": 0.02, "percent_on_the_guest": 1}, "lowest_empty_orbital": {"eV": 5.48, "percent_on_the_guest": 0}}}}, "DD-RSH-CAM": {"moments_and_shares": "Hirshfeld's and Voronoi's, in our DFT code", "nearest_atoms_of_the_replaced_atom_Å": {"O": [2.05, 2.07, 2.14, 2.14, 2.16, 2.27, 2.29]}, "by_charge": {"+1": {"nearest_atoms_Å": {"O": [2.35, 2.41, 2.48, 2.55, 2.56, 2.8, 2.88]}, "guest_off_its_site_Å": 0.64, "largest_move_of_a_host_atom_Å": 1.58, "the_cell's_moment_μB": 0, "highest_filled_orbital": {"eV": 0.06, "percent_on_the_guest": 1}, "lowest_empty_orbital": {"eV": 6.39, "percent_on_the_guest": 3}}, "0": {"nearest_atoms_Å": {"O": [2.31, 2.32, 2.45, 2.46, 2.48, 2.53, 2.56]}, "guest_off_its_site_Å": 0.24, "largest_move_of_a_host_atom_Å": 1.52, "the_cell's_moment_μB": 1, "moment_on_the_guest_μB": 0.01, "highest_filled_orbital": {"eV": -0.06, "percent_on_the_guest": 0}, "lowest_empty_orbital": {"eV": 3.86, "percent_on_the_guest": 2}}, "-1": {"nearest_atoms_Å": {"O": [2.33, 2.36, 2.45, 2.46, 2.47, 2.52, 2.57]}, "guest_off_its_site_Å": 0.2, "largest_move_of_a_host_atom_Å": 1.6, "the_cell's_moment_μB": 0, "highest_filled_orbital": {"eV": 0.24, "percent_on_the_guest": 1}, "lowest_empty_orbital": {"eV": 6.45, "percent_on_the_guest": 1}}, "-3": {"nearest_atoms_Å": {"O": [2.33, 2.36, 2.38, 2.48, 2.5, 2.51, 2.52]}, "guest_off_its_site_Å": 0.14, "largest_move_of_a_host_atom_Å": 0.34, "the_cell's_moment_μB": 0, "highest_filled_orbital": {"eV": 0.03, "percent_on_the_guest": 0}, "lowest_empty_orbital": {"eV": 6.51, "percent_on_the_guest": 0}}}}}, "structure": {"host": {"relaxed_in": "r²SCAN", "relaxed_by": "our DFT code", "cell": {"a": 5.153, "b": 5.225, "c": 5.33, "beta": 99.41}, "sites": [["Zr", "4e", 0.2239, 0.0421, 0.2903], ["O", "4e", 0.0504, 0.7427, 0.5221], ["O", "4e", 0.4311, 0.167, 0.6554]], "starting_structure": "a measured one from the Crystallography Open Database"}, "defect_in_r²SCAN": {"supercell_vectors_Å": [[6.014, -5.225, -5.27], [6.014, 5.225, -5.27], [3.43, 0.0, 10.51]], "the_16_nearest_atoms_from_the_guest_by_charge_Å": {"+1": [["O", -1.36, -1.45, -1.22], ["O", 0.5, 1.01, 2.12], ["O", 0.53, 2.14, 1.14], ["O", -1.64, 1.38, -1.37], ["O", 0.72, -2.31, 0.87], ["O", -1.79, -1.39, 1.66], ["O", 1.56, -1.59, -1.74], ["O", -2.26, 1.4, 1.51], ["O", 1.05, 0.9, -2.87], ["O", 0.62, -3.36, -0.19], ["Zr", -0.21, 2.49, -2.38], ["Zr", 2.15, -0.15, 2.72], ["Zr", -2.31, -0.19, -2.65], ["O", 3.04, 1.3, 1.33], ["Zr", -0.16, -2.76, -2.29], ["Zr", 2.59, -2.48, -0.11]], "0": [["O", 2.09, -0.87, 0.42], ["O", -0.85, -1.55, -1.5], ["O", -1.17, 1.32, -1.67], ["O", 1.05, 2.07, 0.8], ["O", -1.29, -1.53, 1.43], ["O", 1.09, 1.22, 1.88], ["O", -1.73, 1.34, 1.29], ["Zr", -2.28, -2.45, -0.29], ["Zr", -1.8, -0.3, -2.94], ["Zr", -2.2, 2.72, -0.26], ["Zr", 2.67, -0.37, 2.29], ["O", 1.52, 0.78, -3.13], ["Zr", 0.3, 2.38, -2.65], ["O", 2.13, -1.85, -2.24], ["Zr", -2.73, -0.3, 2.35], ["O", 1.23, -1.65, 3.01]], "-1": [["O", 2.11, -0.9, 0.38], ["O", -0.88, -1.55, -1.51], ["O", 0.99, 1.02, 1.99], ["O", -1.22, 1.31, -1.68], ["O", 1.03, 2.05, 0.91], ["O", -1.33, -1.55, 1.44], ["O", -1.81, 1.33, 1.25], ["Zr", -2.31, -2.46, -0.29], ["Zr", 2.6, -0.38, 2.28], ["Zr", -1.84, -0.32, -2.95], ["Zr", -2.23, 2.7, -0.27], ["O", 1.49, 0.76, -3.15], ["Zr", 0.26, 2.36, -2.66], ["Zr", -0.51, 2.36, 2.65], ["O", 2.12, -1.88, -2.29], ["Zr", -2.76, -0.33, 2.36]], "-2": [["O", 1.07, 1.96, -0.67], ["O", 2.17, -0.83, 0.32], ["O", -0.89, -1.5, -1.58], ["O", -1.34, -1.58, 1.31], ["O", 0.69, 0.77, 2.25], ["O", -1.36, 1.3, -1.73], ["O", -1.82, 1.38, 1.16], ["Zr", 2.38, -0.22, 2.34], ["Zr", -2.33, -2.46, -0.41], ["Zr", 0.35, 2.33, -2.55], ["Zr", -2.72, -0.28, 2.2], ["Zr", -2.27, 2.69, -0.37], ["Zr", -0.51, 2.3, 2.65], ["Zr", -1.88, -0.27, -3.0], ["O", 2.08, -1.85, -2.32], ["O", 1.04, -3.43, -0.61]], "-3": [["O", 2.07, -0.96, 0.36], ["O", 1.16, 1.92, -0.68], ["O", -0.8, -1.56, -1.58], ["O", -1.26, -1.64, 1.32], ["O", 0.77, 0.7, 2.28], ["O", -1.76, 1.35, 1.17], ["O", -1.28, 1.26, -1.76], ["Zr", 2.47, -0.34, 2.24], ["Zr", -2.24, -2.51, -0.41], ["Zr", 0.45, 2.28, -2.56], ["Zr", -2.18, 2.66, -0.38], ["Zr", -2.63, -0.32, 2.22], ["Zr", -0.43, 2.23, 2.66], ["Zr", -1.79, -0.33, -3.02], ["O", -3.42, -0.94, 0.26], ["O", 2.18, -1.9, -2.34]]}}}, "notes": {"on all the methods": ["Charges from +1 to −3 were calculated, in a supercell of 72 atoms whose images lie 9.6 Å apart. There, at one mean-value k-point, away from Γ, VASP relaxed 130 defect structures with PBEsol, and then, with r²SCAN, the best at each charge that the defect held. A relaxation stops, often at its first step in the second functional, once it is predicted to gain under 4 meV more in the first or 8 meV in the second (16 after its first step), and that gain is counted. One that runs out of steps may have up to 50 meV left. The size correction (after Kumagai and Oba) uses a static permittivity of 17 to 23 by axis. Of the structures in PBEsol, 52 began from random distortions, at charges of +1, 0, −1, −2 and −3, and 40 of these came to no usable end. Where PBEsol left other forms near the best there, the lowest few were relaxed in r²SCAN too. Next, four in PBEsol began from the best structure of a nearby charge. Last, at +1, 16 in PBEsol began with two of the host's O atoms joined, which led to a lower state at a charge of +1. That stage, with its finds carried to nearby charges, lowered the first supercell's own state by 1.07 eV at +1.", "This K has no valence electron left to give once the defect's charge is −3, so at −1 and +1 the further holes are on the host's atoms.", "Only the nearest neighbours are listed, so longer bonds may be left out.", "Every value leaves out spin–orbit coupling, which in r²SCAN hardly changes the host's gap.", "The host was relaxed with its symmetry kept. On a coarser k-mesh that both codes took, VASP's gap with the supercell's PAW files differs from our DFT code's in HSE06 by +0.003 eV (+0.1%), and in DD-RSH-CAM by +0.014 eV (+0.2%).", "DD-RSH-CAM's share of exact exchange comes from the electronic permittivity in r²SCAN, and wasn't made self-consistent. Fitted to the screening in the random-phase approximation on r²SCAN's bands, its inverse range is 1.47 Å⁻¹.", "The search can still miss a lower structure. In 91 settled defects of a random sample, twelve further random starting structures at each charge that they held lowered the least energy at some Fermi level by over 0.1 eV in 11, in r²SCAN's first supercell. The median of those falls was 0.4 eV (17% of the gap), and the largest 1.9 eV. Counting unstable charges too, 27 of 424 states fell by over 0.1 eV. This record's values include no such further random structures.", "To scale any error here, 0.1 eV is 1.9% of this crystal's gap in HSE06. The tests and other runs of ours that the methods' notes cite mostly used earlier builds of the programs."], "on r²SCAN": ["Aligned by the mean electrostatic potential, HSE06's valence-band top lies 0.70 eV below r²SCAN's, and its conduction-band bottom 0.36 eV above r²SCAN's, whose gap is 4.15 eV with the supercell's settings. Unless it is said below, a deep level stays put while those edges move, so its depth changes by that edge's shift.", "With r²SCAN, VASP also relaxed the states that are stable or nearly so in a larger supercell, of 144 atoms whose images lie 12.5 Å apart, and corrected them likewise. That changed their energies by +0.20 eV at +1, +0.07 eV at 0, +0.06 eV at −1, −0.01 eV at −2, +0.02 eV at −2 with the hole trapped and −0.02 eV at −3. The results include those changes, while the structures and the relaxation that follows a capture are the first cell's. Any other charge takes the change of the nearest one that was repeated without a trapped carrier. Counting from the valence-band top, the first cell alone gave (+1/−1) unsettled at 1.32 eV; (−1/−2) unsettled at 1.48 eV; (−2/−3) at 1.75 eV. A still larger cell might move (+1/0) and (0/−1) by up to as much again, either way.", "The level (−1/−2) isn't settled, since if the localised hole comes out too deep, it comes out too near the valence band. The crossing (−1/−3) doesn't depend on that, and lies 1.57 eV above the valence-band top. At the level (−2/−3) the hole is localised on a pair of O that were 2.44 Å apart. Its energy is taken from the orbital that it empties, in the distorted cell with that orbital filled, since r²SCAN would spread it out, and moves with the valence-band top from r²SCAN to HSE06.", "At a charge of −3, it has 7 O at 2.31 to 2.52 Å, where Zr had 7 O at 2.05 to 2.27 Å. At a charge of −1, it has 7 O at 2.32 to 2.58 Å, where Zr had 7 O at 2.05 to 2.27 Å, and one O atom has moved 1.6 Å off its site, and two O have formed a bond of 1.49 Å. At a charge of 0, with one unpaired electron and 74% of the atoms' spin on two O, it has 7 O at 2.31 to 2.54 Å, where Zr had 7 O at 2.05 to 2.27 Å, and one O atom has moved 1.4 Å off its site, and two O have formed a bond of 1.37 Å. At a charge of +1, it has 7 O at 2.33 to 2.83 Å, where Zr had 7 O at 2.05 to 2.27 Å (of which 1 O is now 3.05 Å away), and lies 0.7 Å off the site, and 2 O atoms have moved 1.5 to 1.6 Å off their sites, and two O have formed a bond of 1.49 Å. At a charge of −2 the defect has the localised hole. It is shared by two O, which close from 2.44 to 2.14 Å and hold 55% and 26% of its orbital.", "At a charge of −2 the defect can capture an electron from the conduction-band bottom, which frees 3.49 eV. The atoms then move, by 2.4 amu^½ Å in mass-weighted distance, and give 1.30 eV to phonons, so the emission peaks at 2.20 eV. Of that relaxation, 0.25 eV is the correction for the cell's size, mostly for the ions' polarisation beyond it. The motion and its forces are only those within the cell. By the forces that set off that motion, the phonons' mean energy is 64 meV, and so the Huang–Rhys factor is 20. That makes the band 0.68 eV wide at half its height in the cold, and 0.74 eV at 300 K. The two states' parabolas cross 0.93 eV up, which is the classical barrier to capture without light. Any error in HSE06's gap passes into these energies. Stiff modes rule the phonons' mean energy, so the Huang–Rhys factor is a lower bound. In our tests of an earlier version of this method in GaN, emission peaks were 0.15 to 0.9 eV too low, or 4 to 26% of its gap.", "By this method a hole also traps itself in the perfect crystal, by 0.38 eV, so no more than the rest of its depth binds it to the defect.", "These numbers aren't settled, and are only for information. Counted from the valence-band top, the runs put the level (−1/−2) at 1.43 eV.", "O₂ is taken as no richer than at 1000 K and 1 bar, and all else is at 0 K. With the Fermi level less than 1.80 eV below the conduction-band bottom its energy is below zero, so it would form until it had pushed the Fermi level back.", "The charges 0, −1 and −2 are stable by 0.14 eV at most, which is within this method's error, so they may not all be stable. HSE06 often makes so wide a gap too narrow, by a few tenths of an eV or, in the widest, by over 2 eV, so levels may lie further from one edge or both than is given, and one just inside the true gap may be missed. The edges' error also passes into the formation energies of charged states, and of those with a shallow or localised carrier.", "The search didn't go past a charge of +1, at which two O are bonded to each other. Such a state can often take a further hole, so a higher charge may be stable.", "The chemical potentials rest on energies at 0 K in r²SCAN, by our DFT code, of the elements, the host and any competing phases, each relaxed within its symmetry and searched for lower magnetic states in small cells. Those phases were picked from lists of known and predicted crystals by earlier calculations and learned potentials' estimates, so one may have been missed. Unmeasured cells that seem to be only the host with a little of the guest weren't counted.", "Between the charges +1 and 0 this K's Bader charge changes by only 0.02 e, so the carriers that make that difference probably lie mostly on the host's atoms.", "Between the charges 0 and −1 this K's Bader charge changes by only 0.01 e, so the carriers that make that difference probably lie mostly on the host's atoms.", "Between the charges −1 and −3 this K's Bader charge changes by only 0.01 e, so the carriers that make that difference probably lie mostly on the host's atoms."], "on HSE06": ["Our DFT code then relaxed the perfect cell and six of the defect's structures in HSE06, on the same lattice. The perfect cell's atoms moved by up to 0.01 Å, which gained 0.04 eV, and the defect's structures were given the same moves beforehand. The valence-band top and the gap of 5.29 eV are HSE06's by our DFT code for the crystal's own cell, whose atoms were relaxed likewise, but on a k-mesh and with its symmetry kept. That widened the gap by 0.08 eV.", "At each structure's end our DFT code searched for a lower electronic state, with the net spin free. The atoms were held in that search, so it can miss a state that is lower only once they have moved. For the states that count it found none more than 0.03 eV lower.", "With r²SCAN, VASP also relaxed the states that are stable or nearly so in a larger supercell, of 144 atoms whose images lie 12.5 Å apart, and corrected them likewise. That changed their energies by +0.20 eV at +1, +0.07 eV at 0, +0.06 eV at −1, +0.02 eV at −2 and −0.02 eV at −3. HSE06 wasn't run in that cell, and its energies at those charges are given the same changes. A still larger cell might move a level by up to as much again, either way. Any other charge takes the change of the nearest one that was repeated without a trapped carrier. Where its own hole is spread and not trapped, that state takes the change of the one without it.", "As the Fermi level rises through the gap, the defect's charge goes from +1 to 0, then −1, then −3. (+1/0) lies 1.34 eV above the valence-band top and 3.94 eV below the conduction-band bottom. (0/−1) lies 1.36 eV above the valence-band top and 3.93 eV below the conduction-band bottom. (−1/−3) lies 1.69 eV above the valence-band top and 3.59 eV below the conduction-band bottom. It takes more than one electron at once (negative U), and there the charge −2 lies 0.18 eV higher.", "Counting from the valence-band top, the study from r²SCAN's energies, in HSE06's gap of 5.21 eV on r²SCAN's structure, has (+1/0) at 1.25 eV; (0/−1) at 1.25 eV; (−1/−2) unsettled at 1.43 eV; (−2/−3) at 1.71 eV. That study's energy at a charge of −2 isn't plain r²SCAN's, whose self-interaction tends to spread a carrier. The trapped hole's energy is taken from its orbital, as calculated in the same structure without that carrier.", "At a charge of −3, it has 7 O at 2.33 to 2.52 Å, where Zr had 7 O at 2.05 to 2.27 Å. At a charge of −1, it has 7 O at 2.33 to 2.58 Å, where Zr had 7 O at 2.05 to 2.27 Å, and one O atom has moved 1.6 Å off its site, and two O have formed a bond of 1.44 Å. At a charge of 0, with one unpaired electron and 88% of the atoms' spin on two O, it has 7 O at 2.31 to 2.57 Å, where Zr had 7 O at 2.05 to 2.27 Å, and one O atom has moved 1.5 Å off its site, and two O have formed a bond of 1.31 Å. At a charge of +1, it has 7 O at 2.34 to 2.85 Å, where Zr had 7 O at 2.05 to 2.27 Å (of which 1 O is now 3.07 Å away), and lies 0.7 Å off the site, and 2 O atoms have moved 1.5 to 1.6 Å off their sites, and two O have formed a bond of 1.44 Å.", "The defect's own relaxation in HSE06 gained 0.11 eV at +1, 0.13 eV at 0, 0.06 eV at −1, 0.02 eV at −2 and 0.03 eV at −3. With self-interaction taken out, the study in r²SCAN traps a hole 1.71 eV from the valence-band top, at a charge of −2. Methods can differ by half an eV or more on such a carrier, even on one structure.", "The following capture's numbers are only for information, and aren't settled, since one of its two states isn't counted as stable. At a charge of −1 the defect can capture an electron from the conduction-band bottom, which frees 3.41 eV. The atoms then rearrange, by 8.6 amu^½ Å in mass-weighted distance, and give 3.81 eV to phonons, which is more than that, so it gives off no light. Of that relaxation, 0.23 eV is the correction for the cell's size, mostly for the ions' polarisation beyond it. The motion and its forces are only those within the cell. An atom moves by 1.5 Å or more, even to the nearest copy of the final structure. By the forces that set off that motion, the phonons' mean energy is 21 meV, and so the Huang–Rhys factor is 182. The two states' parabolas cross 0.01 eV up, which is the classical barrier to capture without light. Any error in HSE06's gap passes into these energies. This capture is at the level (−1/−2), 1.87 eV above the valence-band top and 3.41 eV below the conduction-band bottom. That isn't among the levels above, since the state at a charge of −2 misses being stable by 0.18 eV where it comes nearest. In that state, with one unpaired electron and 91% of the atoms' spin on two O, it has 7 O at 2.35 to 2.59 Å, where Zr had 7 O at 2.05 to 2.27 Å.", "The charge 0 is stable by only 0.01 eV, which is within this method's error, so it may not be stable at all. HSE06 often makes so wide a gap too narrow, by a few tenths of an eV or, in the widest, by over 2 eV, so levels may lie further from one edge or both than is given, and one just inside the true gap may be missed.", "The search didn't go past a charge of +1, at which two O are bonded to each other. Such a state can often take a further hole, so a higher charge may be stable.", "The search can miss holes that are trapped on separate anions, and the hybrid was given a further start for them only where its notes say so, on one choice of atoms. So a state with several holes may lie lower than any here, by some tenths of an eV or more, which would move or add levels on the valence band's side."], "on DD-RSH-CAM": ["Our DFT code then relaxed the perfect cell and six of the defect's structures in DD-RSH-CAM, on the same lattice. The perfect cell's atoms moved by up to 0.06 Å, which gained 0.17 eV, and the defect's structures were given the same moves beforehand. The valence-band top and the gap of 6.33 eV are DD-RSH-CAM's by our DFT code for the crystal's own cell, whose atoms were relaxed likewise, but on a k-mesh and with its symmetry kept. That widened the gap by 0.17 eV. DD-RSH-CAM's share of exact exchange falls from 100% at short range to 21% at long range, which is the inverse of the crystal's electronic permittivity, and is half way between at 0.3 Å. Where a band edge is made of d levels whose shell isn't full, DD-RSH-CAM's gap can be far too wide: by 1 to 3 eV in the monoxides from MnO to NiO (Liu et al., 2020, J. Phys.: Condens. Matter 32, 015502). In our tests it is 0.7 eV too wide in TiO₂, whose shell is empty, and in LiCoO₂, whose cobalt has no moment, it is 6.5 eV where HSE06 gives 4.2.", "At each structure's end our DFT code searched for a lower electronic state, with the net spin free. The atoms were held in that search, so it can miss a state that is lower only once they have moved. For the states that count it found none more than 0.03 eV lower.", "With r²SCAN, VASP also relaxed the states that are stable or nearly so in a larger supercell, of 144 atoms whose images lie 12.5 Å apart, and corrected them likewise. That changed their energies by +0.20 eV at +1, +0.07 eV at 0, +0.06 eV at −1, +0.02 eV at −2 and −0.02 eV at −3. DD-RSH-CAM wasn't run in that cell, and its energies at those charges are given the same changes. A still larger cell might move a level by up to as much again, either way. Any other charge takes the change of the nearest one that was repeated without a trapped carrier. Where its own hole is spread and not trapped, that state takes the change of the one without it.", "As the Fermi level rises through the gap, the defect's charge goes from +1 to 0, then −1, then −3. (+1/0) lies 1.89 eV above the valence-band top and 4.43 eV below the conduction-band bottom. (0/−1) lies 2.15 eV above the valence-band top and 4.18 eV below the conduction-band bottom. (−1/−3) lies 2.38 eV above the valence-band top and 3.94 eV below the conduction-band bottom. It takes more than one electron at once, but there the charge −2 lies 0.07 eV higher, so near that a negative U isn't shown.", "Counting from the valence-band top, the study from r²SCAN's energies, in HSE06's gap of 5.2 eV, has (+1/0) at 1.25 eV; (0/−1) at 1.25 eV; (−1/−2) unsettled at 1.43 eV; (−2/−3) at 1.71 eV. That puts (+1/0) 3.96 eV, (0/−1) 3.96 eV and (−2/−3) 3.49 eV below HSE06's conduction-band bottom. That study's energy at a charge of −2 isn't plain r²SCAN's, whose self-interaction tends to spread a carrier. The trapped hole's energy is taken from its orbital, as calculated in the same structure without that carrier.", "At a charge of −3, it has 7 O at 2.33 to 2.52 Å, where Zr had 7 O at 2.05 to 2.30 Å. At a charge of −1, it has 7 O at 2.33 to 2.57 Å, where Zr had 7 O at 2.05 to 2.30 Å, and one O atom has moved 1.6 Å off its site, and two O have formed a bond of 1.43 Å. At a charge of 0, with one unpaired electron and 92% of the atoms' spin on two O, it has 7 O at 2.31 to 2.56 Å, where Zr had 7 O at 2.05 to 2.30 Å, and one O atom has moved 1.5 Å off its site, and two O have formed a bond of 1.29 Å. At a charge of +1, it has 6 O at 2.35 to 2.80 Å, where Zr had 7 O at 2.05 to 2.30 Å (of which 1 O is now 2.99 Å away), and lies 0.6 Å off the site, and 2 O atoms have moved 1.5 to 1.6 Å off their sites, and two O have formed a bond of 1.43 Å.", "The defect's own relaxation in DD-RSH-CAM gained 0.35 eV at +1, 0.20 eV at 0, 0.09 eV at −1, 0.06 eV at −2 and 0.06 eV at −3. With self-interaction taken out, the study in r²SCAN traps a hole 1.71 eV from the valence-band top, at a charge of −2. Methods can differ by half an eV or more on such a carrier, even on one structure.", "The following capture's numbers are only for information, and aren't settled, since one of its two states isn't counted as stable. At a charge of −1 the defect can capture an electron from the conduction-band bottom, which frees 3.88 eV. Its luminescence isn't settled, since a carrier has a wide orbital, which in so small a cell gains too much by exchange with itself, so these numbers are only for information. The atoms then rearrange, by 8.7 amu^½ Å in mass-weighted distance, and give 4.00 eV to phonons, which is more than that, so it gives off no light. Of that relaxation, 0.26 eV is the correction for the cell's size, mostly for the ions' polarisation beyond it. The motion and its forces are only those within the cell. An atom moves by 1.5 Å or more, even to the nearest copy of the final structure. By the forces that set off that motion, the phonons' mean energy is 20 meV, and so the Huang–Rhys factor is 196. The two states' parabolas cross 0.00 eV up, which is the classical barrier to capture without light. Any error in DD-RSH-CAM's gap passes into these energies. This capture is at the level (−1/−2), 2.45 eV above the valence-band top and 3.88 eV below the conduction-band bottom. That isn't among the levels above, since the state at a charge of −2 misses being stable by 0.07 eV where it comes nearest. In that state, with one unpaired electron and 91% of the atoms' spin on two O, it has 7 O at 2.35 to 2.58 Å, where Zr had 7 O at 2.05 to 2.30 Å.", "The search can miss holes that are trapped on separate anions, and the hybrid was given a further start for them only where its notes say so, on one choice of atoms. So a state with several holes may lie lower than any here, by some tenths of an eV or more, which would move or add levels on the valence band's side."]}, "run_times": ["HSE06 single point, with a search for lower states, in our DFT code (72 atoms): 295 s on 8 vCPUs (AMD EPYC).", "HSE06 relaxation, with a search for lower states, in our DFT code, 2 runs (72 atoms): 188 to 608 s each on 8 vCPUs (AMD EPYC, Intel Xeon).", "HSE06 band edges of the host in our DFT code (12 atoms): 12 s on 16 vCPUs (AMD EPYC).", "HSE06 relaxation of the host's own cell in our DFT code (12 atoms): 41 s on 8 vCPUs (AMD EPYC).", "HSE06 band edges of the host in our DFT code (12 atoms): 31 s on 8 vCPUs (Intel Xeon).", "HSE06 relaxation, with a search for lower states, in our DFT code, 5 runs (72 atoms): 15 to 28 s each on one H200.", "DD-RSH-CAM single point, with a search for lower states, in our DFT code (72 atoms): 439 s on 8 vCPUs (AMD EPYC).", "DD-RSH-CAM relaxation, with a search for lower states, in our DFT code, 2 runs (72 atoms): 479 to 1,368 s each on 8 vCPUs (AMD EPYC, Intel Xeon).", "DD-RSH-CAM band edges of the host in our DFT code (12 atoms): 20 s on 16 vCPUs (AMD EPYC).", "DD-RSH-CAM relaxation of the host's own cell in our DFT code (12 atoms): 230 s on 8 vCPUs (Intel Xeon).", "DD-RSH-CAM band edges of the host in our DFT code (12 atoms): 51 s on 8 vCPUs (AMD EPYC).", "DD-RSH-CAM relaxation, with a search for lower states, in our DFT code, 5 runs (72 atoms): 24 to 42 s each on one H200.", "HSE06 single point, with a search for lower states, in our DFT code (72 atoms): 17 s on one H200.", "DD-RSH-CAM single point, with a search for lower states, in our DFT code (72 atoms): 27 s on one H200.", "HSE06 single point of a reference in our DFT code, 2 runs (1 to 2 atoms): 16 to 41 s each on 8 vCPUs (AMD EPYC).", "r²SCAN single point, with a search for lower states, in our DFT code, 6 runs (72 atoms): 36 to 148 s each on 8 vCPUs (AMD EPYC, Intel Xeon).", "r²SCAN single point of a reference in our DFT code, 2 runs (1 to 2 atoms): 4 to 8 s each on 8 vCPUs (AMD EPYC).", "G₀W₀ of the host in our DFT code (12 atoms): 22 s on 16 vCPUs (AMD EPYC).", "G₀W₀ of a doped supercell in our DFT code, 2 runs (72 atoms): 57 to 93 s each on 16 vCPUs (AMD EPYC)."]}